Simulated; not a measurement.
{"formula": "MgGa2SnN4", "space_group": "I-42m", "property": "Mössbauer parameters", "of": {"nucleus": "119Sn"}, "method": {"name": "r²SCAN", "program": "dft", "known_error": "In our tests its isomer shifts missed 27 measured ones by 0.12 mm/s on average, and its splittings were typically a quarter off, and too large for tin(II)."}, "notes": ["The parameters are for atoms at rest. Velocities are for the γ ray of 23.87 keV. The splitting has the sign of eQVzz, for the excited level's tabulated quadrupole moment Q of −132 mb (Stone, IAEA, INDC(NDS)-0833, 2021).", "The isomer shift is against CaSnO₃ or SnO₂, from the density at the nucleus by a straight line that is fitted to the measured shifts of 27 sites. How well it ranks similar crystals hasn't been tested.", "Spin–orbit coupling is left out, which can move the gradients at and beside Sn. In our tests it moved some heavy elements' by next to nothing, and Bi's in Bi₂Se₃ by over half.", "The remaining notes are on the crystal's structure and ground state.", "The gap in r²SCAN is typically 20 to 30% too narrow, by our tests."], "structure": {"cell": {"a": 4.643, "c": 9.332}, "sites": [["Mg", "2a", 0, 0, 0], ["Ga", "4d", 0, 0.5, 0.25], ["Sn", "2b", 0, 0, 0.5], ["N", "8i", 0.2499, 0.2499, 0.1336]], "relaxed_in": "r²SCAN", "starting_structure": "a calculated one from the Alexandria database"}, "values": {"sites": {"Sn": {"isomer_shift_mm_per_s": 0.97, "quadrupole_splitting_mm_per_s": 0.41, "Vzz_1e21_V_per_m2": -4.92, "asymmetry": 0, "Vzz_axis": "along c"}}}, "ground_state": {"method": "r²SCAN", "program": "dft", "energy_above_hull_meV_per_atom": 44, "magnetic_order": "none"}, "notes_on_the_results": {"notes": ["By Löwdin's projections, Sn's valence shell holds 0.96 s and 1.75 p electrons, of which the p orbital along the axis of Vzz holds 0.57 electrons, and the two across it 0.59 each on average. These counts move charge from anions to cations, so they compare only between sites with like neighbours, and to about 0.03 electron. In our tests an imbalance of under 0.2 electron followed the gradient poorly. In a few test crystals an s electron was worth about +3.6 mm/s of shift, and a p electron −0.4."]}, "run_times": {"this_property": ["r²SCAN single point with electric field gradients (8 atoms, 400 k-points): 8 s on 4 vCPUs (AMD EPYC).", "r²SCAN single point (8 atoms, 400 k-points): 10 s on 4 vCPUs (AMD EPYC).", "Together these used 72 vCPU-seconds."]}}